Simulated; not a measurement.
{"formula": "InSb", "space_group": "F-43m", "property": "a dopant's or impurity's charge states, levels and formation energy", "of": {"defect": "interstitial Ta"}, "series": ["Guests between the atoms in InSb (F-43m)", "Ta between the atoms in different crystals"], "results": {"r²SCAN+rVV10": {"method": {"name": "r²SCAN+rVV10 supercell at one k-point, searched from several starting structures in PBEsol, with more supplied afterwards, corrected for its size, and set against HSE06's band edges, with the energies of the states that are stable or nearly so from a larger supercell of 128 atoms at four k-points", "program": "VASP 6.6.1 for the supercells and the alignment of the band edges, and our DFT code for the host's permittivities, gap in HSE06 and competing phases, with our own scripts for the search, the relaxations and the size correction", "known_error": "As it's run here, against 10 measured levels of interstitials (all in Si or Ge), this method was 0.08 eV off on average, or 7% of the gap (18% at worst), where guessing mid-gap is 27% off. Any that it didn't find in the gap (2) count as at its edge. That passed our mark. As it's run here, against 33 measured levels of 4d and 5d metals on a site (21 in Si or Ge), this method was 0.18 eV off on average, or 14% of the gap (35% at worst), and mostly too high, where guessing mid-gap is 26% off. Any that it didn't find in the gap (5) count as at its edge. That passed our mark. For impurities of all sorts it missed our pass mark in Ge, since it lacked over a fifth of the levels and it often mistook the change from one guest to another: 29 levels were 24% of the gap off on average, and mostly too high. The tests of the method as it's run here weren't blind: the calculation, and our rules for which values count, were refined after results on those cases had been seen, though nothing was fitted to them. Formation energies were checked only for 8 interstitial 3d metals in Si, and were 0.43 eV (16%) from measured ones on average, and mostly too low.", "formation_energies": "They are VASP's, all lowered by 0.03 eV, which is our DFT code's difference from it on single points at a charge of +1, each with its own elements. That is because VASP's PAW files here are lighter."}, "values": {"host_band_gap_in_HSE06_eV": 0.36, "stable_charges": [2, 1, 0], "further_charges_may_be_stable": true, "transition_levels": [{"charges": "+2/+1", "above_valence_band_eV": 0.02, "below_conduction_band_eV": 0.34}, {"charges": "+1/0", "above_valence_band_eV": null, "below_conduction_band_eV": null}], "formation_energy_with_fermi_level_at_valence_band_top_eV": {"+4": 3.42, "+3": 3.38, "+2": 2.93, "+1": 2.95, "0": null}, "formation_energy_with_fermi_level_in_mid_gap_eV": 3.13, "growth_for_these_energies": {"favours_the_defect": "most", "chemical_potentials_from_elements_at_0_K_eV": {"Ta": -0.11}, "in_equilibrium_with": ["elemental In", "solid Ta₃Sb from the Materials Project"]}, "unpaired_electrons": {"+2": 1, "+1": 2}}, "bader_charges": {"method": "Bader's partition of r²SCAN+rVV10's density in our DFT code, on VASP's structures and spins, in units of e. They are usually much smaller than formal charges.", "by_the_cell's_charge": {"+2": {"guest": 1.06, "nearest_neighbours": [{"element": "In", "count": 1, "mean_charge": 0.37, "in_the_perfect_crystal": 0.53}, {"element": "Sb", "count": 4, "mean_charge": -0.61, "in_the_perfect_crystal": -0.53}]}, "+1": {"guest": 0.95, "nearest_neighbours": [{"element": "In", "count": 1, "mean_charge": 0.36, "in_the_perfect_crystal": 0.53}, {"element": "Sb", "count": 4, "mean_charge": -0.61, "in_the_perfect_crystal": -0.53}]}}}, "second_code": {"method": "Our DFT code repeated the stable states in r²SCAN+rVV10 as single points on VASP's structures and spins, with its own PAW files and its own energies of the elements. It then searched each for a lower electronic state, with the spin free and the atoms held. The structures, the band edges, any change in a larger supercell and any hydrogen-like estimate are taken from the first calculation, so those aren't checked.", "levels_above_valence_band": {"(+2/+1)": {"VASP_eV": 0.02, "dft_eV": 0.02, "difference_as_percent_of_the_gap": 0.8}}, "formation_energy_from_the_elements_in_mid_gap": {"VASP_eV": 3.05, "dft_eV": 3.02, "difference_as_percent": -1.0}, "search_by_charge": {"+2": "It found no state more than 0.05 eV lower.", "+1": "It found no state more than 0.05 eV lower."}}}, "HSE06": {"method": {"name": "HSE06 supercell at one k-point, with the atoms relaxed from where r²SCAN+rVV10 left them after a search in PBEsol, and also from where the other hybrid did, and from the structures that were supplied afterwards, and corrected for its size, with r²SCAN+rVV10's changes of energy in a larger supercell of 128 atoms at four k-points", "program": "Our DFT code, after the semilocal runs in VASP 6.6.1, with our own scripts for the search, the relaxations and the size correction", "known_error": "As it's run here, against 9 measured levels of interstitials (all in Si or Ge), this method was 0.13 eV off on average, or 12% of the gap (28% at worst), where guessing mid-gap is 26% off. Any that it didn't find in the gap (2) count as at its edge. That missed our pass mark, since it lacked over a fifth of the levels. It gave no value for 1 more. As it's run here, against 33 measured levels of 4d and 5d metals on a site (21 in Si or Ge), this method was 0.12 eV off on average, or 10% of the gap (32% at worst), and mostly too high, where guessing mid-gap is 26% off. Any that it didn't find in the gap (6) count as at its edge. That passed our mark. For impurities of all sorts it missed our pass mark in Ge, since it lacked over a fifth of the levels and it often mistook the change from one guest to another: 30 levels were 24% of the gap off on average, and mostly too high. The tests of the method as it's run here weren't blind: the calculation, and our rules for which values count, were refined after results on those cases had been seen, though nothing was fitted to them."}, "values": {"host_band_gap_eV": 0.36, "stable_charges": [2, 1, 0], "further_charges_may_be_stable": true, "transition_levels": [{"charges": "+2/+1", "above_valence_band_eV": 0.0, "below_conduction_band_eV": 0.36}, {"charges": "+1/0", "above_valence_band_eV": null, "below_conduction_band_eV": null}]}}, "DD-RSH-CAM": {"method": {"name": "DD-RSH-CAM supercell at one k-point, with the atoms relaxed from where r²SCAN+rVV10 left them after a search in PBEsol, and also from where the other hybrid did, and from the structures that were supplied afterwards, and corrected for its size, with r²SCAN+rVV10's changes of energy in a larger supercell of 128 atoms at four k-points", "program": "Our DFT code, after the semilocal runs in VASP 6.6.1, with our own scripts for the search, the relaxations and the size correction", "known_error": "As it's run here, against 9 measured levels of interstitials (all in Si or Ge), this method was 0.23 eV off on average, or 20% of the gap (54% at worst), and mostly too high, where guessing mid-gap is 26% off. Any that it didn't find in the gap (2) count as at its edge. That missed our pass mark, since it lacked over a fifth of the levels. It gave no value for 1 more. As it's run here, against 31 measured levels of 4d and 5d metals on a site (21 in Si or Ge), this method was 0.17 eV off on average, or 13% of the gap (32% at worst), and mostly too high, where guessing mid-gap is 25% off. Any that it didn't find in the gap (6) count as at its edge. That passed our mark. It gave no value for 2 more. For impurities of all sorts it missed our pass mark in Ge, since it lacked over a fifth of the levels and it often mistook the change from one guest to another: 30 levels were 23% of the gap off on average, and mostly too high. The tests of the method as it's run here weren't blind: the calculation, and our rules for which values count, were refined after results on those cases had been seen, though nothing was fitted to them."}, "values": {"host_band_gap_eV": 0.44, "stable_charges": [2, 1, 0], "further_charges_may_be_stable": true, "transition_levels": [{"charges": "+2/+1", "above_valence_band_eV": 0.05, "below_conduction_band_eV": 0.39}, {"charges": "+1/0", "above_valence_band_eV": null, "below_conduction_band_eV": null}]}}}, "agreement": "The functionals r²SCAN+rVV10, HSE06 and DD-RSH-CAM agree that this defect can turn positive (a donor level), and that it is stable at a charge of +2, +1 and 0. A level counts here however deep it is, and needn't dope the crystal. Further charges may be stable in each. The one level that can be compared is (+2/+1): r²SCAN+rVV10, HSE06 and DD-RSH-CAM put it 6%, 0% and 11% of the way up their gaps, and differ by 11% of the gap. Levels that aren't settled in r²SCAN+rVV10, HSE06 and DD-RSH-CAM are left out of this comparison, and may differ more. These results aren't independent: they share the structures that were supplied, the hybrids otherwise start from r²SCAN+rVV10's structures and spins, or from each other's, and try no other charge, and r²SCAN+rVV10 takes HSE06's band edges. At a charge of +2 their spins differ, with a net moment of 1 μB in r²SCAN+rVV10, 3 μB in HSE06 and 3 μB in DD-RSH-CAM.", "formation_energy_from_the_elements_in_mid_gap": {"about": "The guest comes from its element at 0 K, and any atom that it replaces returns to its own, so no compound limits their chemical potentials. The Fermi level is in the middle of HSE06's gap, and each method has its own lowest charge there. The elements have r²SCAN's structures and magnetic orders in each method, but for weak moments and moves worth under 0.05 eV, and any change that r²SCAN found in a larger supercell is added in each, unless the notes on HSE06 say otherwise. Unless it's noted otherwise, the r²SCAN and rev-vdW-DF2 values are VASP's, shifted by our DFT code's difference from it on single points in r²SCAN. The HSE06 value comes from the same code and supercells as its levels, with no dispersion forces. The rev-vdW-DF2 value comes from single points in VASP on r²SCAN's structures and spins, at each charge within 0.5 eV of the lowest in r²SCAN. HSE06's and rev-vdW-DF2's formation energies haven't been checked against measurements.", "r²SCAN+rVV10": {"program": "VASP, shifted towards our DFT code", "charge": 1, "energy_eV": 3.02}, "HSE06": {"no_value": "It isn't settled in this method."}, "rev-vdW-DF2": {"program": "VASP, shifted towards our DFT code", "charge": 1, "energy_eV": 3.02}, "agreement": {"on_the_sign": "they agree", "spread_eV": 0.0, "spread_as_percent_of_the_mean_size": 0}}, "explaining_quantities": {"about": "These are for the first supercell, and the charges that came out stable, except those whose energy is only an estimate. Each functional relaxes from the last one's structure, and stops once it's predicted to gain under 8 meV more (16 in r²SCAN, after its first step), so distances may be a few hundredths of an Å off its own minimum, or still the last one's. One k-point can split bonds that should be equal, by as much as 6% for a soft centre in a narrow gap, and so a splitting of that size doesn't show a real distortion. A guest's move off its site may be false too. Orbitals are Kohn–Sham ones at the supercell's one k-point, which misses the band edges, and count from that functional's own valence-band top with no correction for the cell's charge, so they aren't transition levels. The nearest atoms needn't all be bonded.", "host_band_edges_on_r²SCAN+rVV10's_structure_with_the_mean_potentials_aligned": {"r²SCAN+rVV10": {"valence_band_top_eV": 0.0, "conduction_band_bottom_eV": 0.11}, "HSE06": {"valence_band_top_eV": -0.2, "conduction_band_bottom_eV": 0.16}}, "host_static_permittivity_in_HSE06_principal_values": [16.0, 16.0, 16.0], "r²SCAN+rVV10": {"moments_and_shares": "within VASP's atomic spheres", "by_charge": {"+2": {"no_atom_moved_in_this_functional": true, "nearest_atoms_Å": {"Sb": [2.74, 2.75, 2.77, 2.78], "In": [2.83]}, "largest_move_of_a_host_atom_Å": 3.0, "the_cell's_moment_μB": 1, "moment_on_the_guest_μB": 0.63, "highest_filled_orbital": {"eV": -0.15, "percent_on_the_guest": 59}, "lowest_empty_orbital": {"eV": 0.22, "percent_on_the_guest": 63}}, "+1": {"no_atom_moved_in_this_functional": true, "nearest_atoms_Å": {"Sb": [2.75, 2.77, 2.77, 2.77], "In": [2.8]}, "largest_move_of_a_host_atom_Å": 2.97, "the_cell's_moment_μB": 2, "moment_on_the_guest_μB": 1.13, "highest_filled_orbital": {"eV": -0.02, "percent_on_the_guest": 60}, "lowest_empty_orbital": {"eV": 0.89, "percent_on_the_guest": 19}}}}, "HSE06": {"moments_and_shares": "Hirshfeld's and Voronoi's, in our DFT code", "by_charge": {"+2": {"no_atom_moved_in_this_functional": true, "nearest_atoms_Å": {"In": [3.01, 3.02, 3.02, 3.03], "Sb": [3.18, 3.2, 3.2, 3.21, 3.21, 3.24]}, "largest_move_of_a_host_atom_Å": 0.21, "the_cell's_moment_μB": 3, "moment_on_the_guest_μB": 2.09, "highest_filled_orbital": {"eV": -0.14, "percent_on_the_guest": 22}, "lowest_empty_orbital": {"eV": 1.26, "percent_on_the_guest": 14}}, "+1": {"no_atom_moved_in_this_functional": true, "nearest_atoms_Å": {"Sb": [2.75, 2.77, 2.77, 2.77], "In": [2.8]}, "largest_move_of_a_host_atom_Å": 2.97, "the_cell's_moment_μB": 2, "moment_on_the_guest_μB": 1.44, "highest_filled_orbital": {"eV": -0.08, "percent_on_the_guest": 44}, "lowest_empty_orbital": {"eV": 1.21, "percent_on_the_guest": 13}}}}, "DD-RSH-CAM": {"moments_and_shares": "Hirshfeld's and Voronoi's, in our DFT code", "by_charge": {"+2": {"nearest_atoms_Å": {"In": [3.02, 3.03, 3.03, 3.03], "Sb": [3.17, 3.18, 3.19, 3.19, 3.2, 3.21]}, "largest_move_of_a_host_atom_Å": 0.22, "the_cell's_moment_μB": 3, "moment_on_the_guest_μB": 2.1, "highest_filled_orbital": {"eV": -0.16, "percent_on_the_guest": 15}, "lowest_empty_orbital": {"eV": 1.26, "percent_on_the_guest": 13}}, "+1": {"nearest_atoms_Å": {"Sb": [2.75, 2.77, 2.77, 2.77], "In": [2.81]}, "largest_move_of_a_host_atom_Å": 2.96, "the_cell's_moment_μB": 2, "moment_on_the_guest_μB": 1.46, "highest_filled_orbital": {"eV": -0.14, "percent_on_the_guest": 42}, "lowest_empty_orbital": {"eV": 1.22, "percent_on_the_guest": 14}}}}}, "structure": {"host": {"relaxed_in": "r²SCAN+rVV10", "relaxed_by": "our DFT code", "cell": {"a": 6.521}, "sites": [["In", "4a", 0, 0, 0], ["Sb", "4c", 0.25, 0.25, 0.25]], "starting_structure": "a measured one from the Crystallography Open Database"}, "defect_in_r²SCAN+rVV10": {"supercell_vectors_Å": [[9.781, 0.0, -9.781], [0.0, 9.781, -9.781], [9.781, 9.781, 0.0]], "the_16_nearest_atoms_from_the_guest_by_charge_Å": {"+2": [["Sb", -1.61, 1.54, -1.58], ["Sb", 1.5, 1.73, 1.51], ["Sb", 1.59, -1.49, -1.71], ["Sb", -1.73, -1.5, 1.57], ["In", 1.6, -1.65, 1.66], ["In", -0.1, -3.14, -3.36], ["In", -0.01, 3.27, -3.24], ["In", -3.26, 3.27, 0.01], ["In", -3.39, -3.14, -0.08], ["In", -3.31, 0.03, -3.29], ["In", 3.2, 0.16, -3.39], ["In", -3.4, 0.15, 3.2], ["In", 3.19, 3.42, -0.1], ["In", 3.29, 0.34, 3.33], ["In", 3.34, -3.3, -0.29], ["In", -0.12, 3.43, 3.22]], "+1": [["Sb", -1.59, 1.58, -1.6], ["Sb", -1.73, -1.51, 1.55], ["Sb", 1.52, 1.74, 1.52], ["Sb", 1.56, -1.51, -1.73], ["In", 1.61, -1.62, 1.62], ["In", -3.24, 3.26, -0.02], ["In", -0.02, 3.26, -3.25], ["In", -0.07, -3.15, -3.37], ["In", -3.37, -3.15, -0.08], ["In", -3.27, 0.04, -3.27], ["In", -3.38, 0.13, 3.19], ["In", 3.19, 0.13, -3.38], ["In", 3.19, 3.4, -0.09], ["In", -0.09, 3.41, 3.19], ["In", -0.33, -3.28, 3.34], ["In", 3.31, 0.35, 3.31]]}}}, "notes": {"on all the methods": ["Charges from +5 to −3 were calculated, in a supercell of 54 atoms whose images lie 13.8 Å apart. There, at one mean-value k-point, away from Γ, VASP relaxed 119 defect structures with PBEsol, and then, with r²SCAN+rVV10, the best at each charge that the defect held. A relaxation stops, often at its first step in the second functional, once it is predicted to gain under 4 meV more in the first or 8 meV in the second (16 after its first step), and that gain is counted. One that runs out of steps may have up to 50 meV left. The size correction (after Kumagai and Oba) uses a static permittivity of 16.0, from our DFT code's perturbation theory with HSE06. That permittivity may not be converged. Of the structures in PBEsol, 60 began from random places, at charges of +4, +3, +2, +1 and 0, and three of these came to no usable end. Where PBEsol left other forms near the best there, the lowest few were relaxed in r²SCAN+rVV10 too. Last, 14 in PBEsol began from the best structure of a nearby charge. That stage, with its finds carried to nearby charges, lowered the first supercell's own state by 0.27 eV at +2. After all that, two more structures were supplied, since other runs of ours suggested a lower state or a further stable charge. At +2 and +1 there were two that we had reached by relaxations, at this charge or others, from a structure that our searches by DFT had found for another guest in this crystal. Each was relaxed in r²SCAN+rVV10 in the first supercell and, if it was sound there, in the larger one, which decides. That lowered r²SCAN+rVV10's own state by 0.12 eV at +2 and 0.86 eV at +1. Each form that we had reached so was also tried in PBEsol at any nearby charge where it seemed promising, and only the best were supplied.", "But for what was supplied, only its likeliest places and some random ones were calculated, so a lower one may have been missed.", "A guest that takes a host atom's site, and leaves that atom between the others, can count as this defect too, but the search often misses such forms. The values aren't compared with those of the two as separate defects, which may cost less.", "Only the nearest neighbours are listed, so longer bonds may be left out.", "Every value leaves out spin–orbit coupling. It is strong in the 5d shell of Ta, so any level or spin that involves that shell is less sure.", "The host was relaxed with its symmetry kept. On a coarser k-mesh that both codes took, VASP's gap with the supercell's PAW files differs from our DFT code's in HSE06 by +0.021 eV (+5.8%), and in DD-RSH-CAM by +0.098 eV (+22.5%). The conduction-band bottom is set by our DFT code's gap, so depths below it from VASP's cells would change by as much against VASP's own.", "DD-RSH-CAM's share of exact exchange comes from the electronic permittivity in HSE06, since r²SCAN nearly closes the gap, and wasn't made self-consistent. Fitted to the screening in the random-phase approximation on r²SCAN's bands, its inverse range is 1.12 Å⁻¹.", "Spin–orbit coupling closes the host's gap in r²SCAN, or nearly does, and may invert its bands, so that gap's change may understate how far the edges move.", "The search can still miss a lower structure. In 91 settled defects of a random sample, twelve further random starting structures at each charge that they held lowered the least energy at some Fermi level by over 0.1 eV in 11, in r²SCAN's first supercell. The median of those falls was 0.4 eV (17% of the gap), and the largest 1.9 eV. Counting unstable charges too, 27 of 424 states fell by over 0.1 eV. This record's values include no such further random structures.", "At a charge of +2, the stage with random starts replaced the search's earlier state, for a gain of under 0.5 eV. That earlier state didn't go on to any larger supercell or hybrid, where it could be the lower. ", "To scale any error here, 0.1 eV is 28% of this crystal's gap in HSE06. The tests and other runs of ours that the methods' notes cite mostly used earlier builds of the programs."], "on r²SCAN+rVV10": ["Aligned by the mean electrostatic potential, HSE06's valence-band top lies 0.20 eV below r²SCAN+rVV10's, and its conduction-band bottom 0.05 eV above r²SCAN+rVV10's, whose gap is 0.11 eV with the supercell's settings. Spin–orbit coupling is left out, and may narrow that gap by up to a few tenths of an eV. Unless it is said below, a deep level stays put while those edges move, so its depth changes by that edge's shift.", "With r²SCAN+rVV10, VASP also relaxed the states that are stable or nearly so in a larger supercell, of 128 atoms whose images lie 18.4 Å apart, and corrected them likewise. That changed their energies by +0.07 eV at +4, +0.32 eV at +3, +0.12 eV at +2 and +0.10 eV at +1. In that cell they and the perfect crystal were last relaxed with four k-points in place of one, which by itself changed their energies by up to 0.09 eV, except that a state with a trapped or a widely spread carrier kept one, and takes that change from a state without it. One more state was run in that cell, but at a charge of +2 in a form that isn't r²SCAN+rVV10's stable one, not every run there finished and came to rest, so its energy is less sure. The results include those changes, while the structures are the first cell's. Any other charge takes the change of the nearest one that was repeated. Counting from the valence-band top, the first cell alone gave (+2/+1) at 0.04 eV; (+1/0) not settled. A still larger cell might move the formation energy by up to as much again, either way.", "The level (+1/0) isn't given: a further electron may well be held like the one before it, but this method can't show how deeply. It isn't known whether the defect can turn negative.", "At a charge of +2, with one unpaired electron and 76% of the atoms' spin on one Ta, it has 4 Sb at 2.74 to 2.78 Å and 1 In at 2.83 Å, and one In atom has moved 3.0 Å away from it. At a charge of +1, with two unpaired electrons and 76% of the atoms' spin on one Ta, it has 4 Sb at 2.77 Å and 1 In at 2.80 Å, and one In atom has moved 3.0 Å away from it.", "At a charge of +3 it or the atoms near it can rearrange, but the best such structure that was found misses being stable by 0.46 eV where it comes nearest: it has 4 Sb at 2.70 to 2.78 Å.", "From its element at 0 K, whatever else that would form, it costs 0.11 eV less.", "At a charge of 0, −1 and −3 at least one starting structure didn't settle, or moved atoms too far out for this cell, and is left out. Where Ta has a partly filled d or f shell, its levels are less sure, since r²SCAN misplaces such a shell. That near the valence-band top, and at so high a charge, (+2/+1) may not lie in the gap at all, given the error of the correction for the cell's size.", "These further numbers aren't settled. By r²SCAN+rVV10's own states, at +5, +4, +3, +2, +1, 0, −1, −2 and −3, (+1/0) lies 1.21 eV inside the conduction band.", "These numbers aren't settled, and are only for information. With the Fermi level at the valence-band top, the formation energy came out at 3.31 eV or less at a charge of 0. A bound isn't a run's energy, but that of the next charge with a weakly bound carrier added.", "With the Fermi level at the valence-band top, the formation energy is 4.17 eV at a charge of +5, 5.34 eV at −1, 6.72 eV at −2 and 7.77 eV at −3. By these runs those charges are never stable, and in a larger cell the defect may not keep them.", "At a charge of +4, where it isn't stable, the last carriers may be the band's own, which only so small a cell holds near the defect. The size correction reaches 1.8 eV in the first supercell, so the energy at a charge of +4 is less sure. The level (+2/+1) lies inside r²SCAN's own valence band, and would leave the gap if it moved with that edge to HSE06's.", "The chemical potentials rest on energies at 0 K in r²SCAN+rVV10, by our DFT code, of the elements, the host and any competing phases, each relaxed within its symmetry and searched for lower magnetic states in small cells. Those phases were picked from lists of known and predicted crystals by earlier calculations and learned potentials' estimates, so one may have been missed. Unmeasured cells that seem to be only the host with a little of the guest weren't counted.", "At a charge of +2 and +1 it has in effect taken one In's site in the first supercell, so the atom without a site is the host's."], "on HSE06": ["Our DFT code then relaxed the perfect cell and 15 of the defect's structures in HSE06, on the same lattice but without dispersion forces. The perfect cell's atoms hardly moved. The valence-band top is the perfect cell's highest level, moved by HSE06's step from its k-point to the true top, and the gap of 0.4 eV is HSE06's by our DFT code. Spin–orbit coupling is left out, and may narrow that gap by up to a few tenths of an eV.", "At each structure's end our DFT code searched for a lower electronic state, with the net spin free. The atoms were held in that search, so it can miss a state that is lower only once they have moved. For the states that count it found none more than 0.03 eV lower.", "At a charge of +1 the defect was also relaxed from the structure and spin that it has in DD-RSH-CAM, which gave no clearly lower state that it holds tightly. Last, this hybrid relaxed the defect straight from each supplied structure. At +1 that gave the state that counts, whose gain on relaxing is from there. At +2 that gave no clearly lower state that is counted.", "With r²SCAN+rVV10, VASP also relaxed the states that are stable or nearly so in a larger supercell, of 128 atoms whose images lie 18.4 Å apart, and corrected them likewise. That changed their energies by +0.07 eV at +4, +0.32 eV at +3, +0.12 eV at +2 and +0.10 eV at +1. In that cell they and the perfect crystal were last relaxed with four k-points in place of one, which by itself changed their energies by up to 0.09 eV, except that a state with a trapped or a widely spread carrier kept one, and takes that change from a state without it. One more state was run in that cell, but at a charge of +2 in a form that isn't r²SCAN+rVV10's stable one, not every run there finished and came to rest, so its energy is less sure. HSE06 wasn't run in that cell, and its energies at those charges are given the same changes. Any other charge takes the change of the nearest one that was repeated. But the hybrid's state takes −0.02 eV at +2 instead, which is r²SCAN+rVV10's change for another of its structures or spins.", "As the Fermi level rises through the gap, the defect's charge goes from +2 to +1, then 0. (+2/+1) lies 0.00 eV above the valence-band top and 0.36 eV below the conduction-band bottom. (+1/0) isn't settled: at a charge of 0, a further electron may well be held like the one before it, but this method can't show by how much. It isn't known whether the defect can turn negative.", "Counting from the valence-band top, the study from r²SCAN+rVV10's energies, in the same gap, has (+2/+1) at 0.02 eV; (+1/0) not settled.", "At a charge of +2, with three unpaired electrons and 70% of the atoms' spin on one Ta, it has 4 In at 3.02 Å and 6 Sb at 3.18 to 3.24 Å. At a charge of +1, with two unpaired electrons and 72% of the atoms' spin on one Ta, it has 4 Sb at 2.77 Å and 1 In at 2.80 Å, and one In atom has moved 3.0 Å away from it.", "At a charge of +3 it can rearrange, but the best such structure that was found misses being stable by 0.45 eV where it comes nearest: it has 4 Sb at 2.72 to 2.79 Å.", "The defect's own relaxation in HSE06 gained 0.01 eV at +5, 0.01 eV at +4, 0.01 eV at +3, 0.00 eV at +2, 0.00 eV at +1, 0.05 eV at 0, 0.04 eV at −1, 0.02 eV at −2 and 0.04 eV at −3.", "At a charge of 0, −1 and −3 at least one starting structure didn't settle, or moved atoms too far out for this cell, and is left out. Where Ta has a partly filled d or f shell, its levels are less sure, since its starting structures and spins come mostly from semilocal functionals, and a hybrid too can misplace such a shell. That near the valence-band top, and at so high a charge, (+2/+1) may not lie in the gap at all, given the error of the correction for the cell's size.", "These further numbers aren't settled. By HSE06's own states, at +5, +4, +3, +2, +1, 0, −1, −2 and −3, (+1/0) lies 1.28 eV inside the conduction band.", "At a charge of +1 it has in effect taken one In's site in the first supercell, so the atom without a site is the host's."], "on DD-RSH-CAM": ["Our DFT code then relaxed the perfect cell and 15 of the defect's structures in DD-RSH-CAM, on the same lattice but without dispersion forces. The perfect cell's atoms hardly moved. The valence-band top is the perfect cell's highest level, moved by DD-RSH-CAM's step from its k-point to the true top, and the gap of 0.4 eV is DD-RSH-CAM's by our DFT code. Spin–orbit coupling is left out, and may narrow that gap by up to a few tenths of an eV. DD-RSH-CAM's share of exact exchange falls from 100% at short range to 7% at long range, which is the inverse of the crystal's electronic permittivity, and is half way between at 0.4 Å.", "At each structure's end our DFT code searched for a lower electronic state, with the net spin free. The atoms were held in that search, so it can miss a state that is lower only once they have moved. For the states that count it found none more than 0.03 eV lower.", "At a charge of +1 the defect was also relaxed from the structure and spin that it has in HSE06, which gave no clearly lower state that it holds tightly. Last, this hybrid relaxed the defect straight from each supplied structure. At +1 that gave the state that counts, whose gain on relaxing is from there. At +2 that gave no clearly lower state that is counted.", "With r²SCAN+rVV10, VASP also relaxed the states that are stable or nearly so in a larger supercell, of 128 atoms whose images lie 18.4 Å apart, and corrected them likewise. That changed their energies by +0.07 eV at +4, +0.32 eV at +3, +0.12 eV at +2 and +0.10 eV at +1. In that cell they and the perfect crystal were last relaxed with four k-points in place of one, which by itself changed their energies by up to 0.09 eV, except that a state with a trapped or a widely spread carrier kept one, and takes that change from a state without it. One more state was run in that cell, but at a charge of +2 in a form that isn't r²SCAN+rVV10's stable one, not every run there finished and came to rest, so its energy is less sure. DD-RSH-CAM wasn't run in that cell, and its energies at those charges are given the same changes. Any other charge takes the change of the nearest one that was repeated. But the hybrid's state takes −0.02 eV at +2 instead, which is r²SCAN+rVV10's change for another of its structures or spins.", "As the Fermi level rises through the gap, the defect's charge goes from +2 to +1, then 0. (+2/+1) lies 0.05 eV above the valence-band top and 0.39 eV below the conduction-band bottom. (+1/0) isn't settled: at a charge of 0, a further electron may well be held like the one before it, but this method can't show by how much. It isn't known whether the defect can turn negative.", "Counting from the valence-band top, the study from r²SCAN+rVV10's energies, in HSE06's gap of 0.4 eV, has (+2/+1) at 0.02 eV; (+1/0) not settled. That puts (+2/+1) 0.34 eV below HSE06's conduction-band bottom.", "At a charge of +2, with three unpaired electrons and 70% of the atoms' spin on one Ta, it has 4 In at 3.03 Å and 6 Sb at 3.17 to 3.21 Å. At a charge of +1, with two unpaired electrons and 73% of the atoms' spin on one Ta, it has 4 Sb at 2.76 Å and 1 In at 2.81 Å, and one In atom has moved 3.0 Å away from it.", "At a charge of +3 it can rearrange, but the best such structure that was found misses being stable by 0.55 eV where it comes nearest: it has 4 Sb at 2.72 to 2.79 Å and 1 In at 3.32 Å.", "The defect's own relaxation in DD-RSH-CAM gained 0.00 eV at +5, 0.01 eV at +4, 0.01 eV at +3, 0.01 eV at +2, 0.00 eV at +1, 0.02 eV at 0, 0.01 eV at −1, 0.01 eV at −2 and 0.02 eV at −3.", "At a charge of 0, −1 and −3 at least one starting structure didn't settle, or moved atoms too far out for this cell, and is left out. Where Ta has a partly filled d or f shell, its levels are less sure, since its starting structures and spins come mostly from semilocal functionals, and a hybrid too can misplace such a shell. That near the valence-band top, and at so high a charge, (+2/+1) may not lie in the gap at all, given the error of the correction for the cell's size.", "These further numbers aren't settled. By DD-RSH-CAM's own states, at +5, +4, +3, +2, +1, 0, −1, −2 and −3, (+1/0) lies 1.15 eV inside the conduction band.", "At a charge of +1 it has in effect taken one In's site in the first supercell, so the atom without a site is the host's."]}, "run_times": ["HSE06 single point, with a search for lower states, in our DFT code (54 atoms): 195 s on 8 vCPUs (AMD EPYC).", "HSE06 relaxation, with a search for lower states, in our DFT code, 15 runs (54 to 55 atoms): 96 to 1,864 s each on 8 vCPUs (AMD EPYC, Intel Xeon).", "HSE06 band edges of the host in our DFT code (2 atoms): 6 s on 16 vCPUs (AMD EPYC).", "DD-RSH-CAM single point, with a search for lower states, in our DFT code (54 atoms): 255 s on 8 vCPUs (AMD EPYC).", "DD-RSH-CAM relaxation, with a search for lower states, in our DFT code, 14 runs (54 to 55 atoms): 141 to 2,017 s each on 8 vCPUs (AMD EPYC, Intel Xeon).", "DD-RSH-CAM band edges of the host in our DFT code (2 atoms): 6 s on 16 vCPUs (AMD EPYC).", "HSE06 relaxation, with a search for lower states, in our DFT code, 2 runs (55 atoms): 21 to 37 s each on one H100.", "DD-RSH-CAM relaxation, with a search for lower states, in our DFT code, 2 runs (55 atoms): 33 to 44 s each on one H100.", "HSE06 single point of a reference in our DFT code (1 atoms): 13 s on 8 vCPUs (AMD EPYC).", "r²SCAN+rVV10 single point, with a search for lower states, in our DFT code, 3 runs (54 to 55 atoms): 46 to 321 s each on 8 vCPUs (AMD EPYC, AMD EPYC 9755).", "r²SCAN+rVV10 single point of a reference in our DFT code (1 atoms): 4 s on 8 vCPUs (AMD EPYC)."]}